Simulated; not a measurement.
{"formula": "VMnNi6", "space_group": "P4/mmm", "property": "magnetic moments under pressure", "method": {"name": "r²SCAN, from cells of slightly less and more volume with the shape and atoms relaxed, at 0 K", "program": "dft", "known_error": "In our tests of r²SCAN on three strongly magnetic metals, the net moment's fall with pressure was within 12% of the measured one in two of them, but three times too small in YFe₂, and in 29 crystals whose d ln m/d ln V was 1 or more, another meta-GGA found no magnetic order in half, and typically differed by a factor of two in the rest."}, "notes": ["The remaining notes are on the crystal's structure and ground state.", "r²SCAN can give a metal moments that are too large, or that the real one lacks, and can choose the wrong order."], "structure": {"cell": {"a": 3.535, "c": 7.057}, "sites": [["V", "1a", 0, 0, 0], ["Mn", "1b", 0, 0, 0.5], ["Ni", "1c", 0.5, 0.5, 0], ["Ni", "1d", 0.5, 0.5, 0.5], ["Ni", "4i", 0, 0.5, 0.2426]], "relaxed_in": "r²SCAN", "starting_structure": "a calculated one from the Alexandria database"}, "values": {"log_moment_slope_with_log_volume": 1.33, "hydrostatic_bulk_modulus_GPa": 207}, "ground_state": {"method": "r²SCAN", "program": "dft", "energy_above_hull_meV_per_atom": 10, "magnetic_order": "ferromagnetic"}, "notes_on_the_results": {"notes": ["With 2% less and more volume (steps of 0.02 in ln V), and the shape and atoms relaxed, in the same magnetic order, the pressure changes by +4.35 and −3.95 GPa, which is a bulk modulus of 207 GPa. Each 1% of volume changes a by 0.33% and c by 0.33%.", "The integral of the spin density's size, which is 0.80 μB per atom, changes by −2.63% when squeezed and by +2.70% when stretched, so d ln m/d ln V is 1.33. The net moment changes by −0.066 and +0.060 μB per formula unit."]}, "run_times": {"this_property": ["r²SCAN relaxation in a fixed cell, 7 runs (8 atoms, 968 k-points, spin-polarised): from 11 s to 22 s (both of those: 3 steps) on 16 vCPUs (AMD EPYC), summing to 1.7 min."]}}